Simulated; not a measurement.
{"formula": "Sc2Ni5As3", "space_group": "Cmc2_1", "property": "relaxed structure and formation energy", "method": {"name": "r²SCAN", "program": "dft", "known_error": "On compounds other than oxides and halides in our tests, it missed measured formation enthalpies by 0.06 eV per atom and volumes by 1.6% on average. Its competing phases and elements may have used any of our builds. Put on one zero, their energies agreed within 0.13 meV per atom in nine of ten, but about one magnetic run in fifty ended in another state."}, "notes": ["A learned potential took the relaxation's first steps, and DFT finished it. No distortion of lower symmetry was looked for, except any that an order of spins or orbitals brings, so the crystal may be unstable against one.", "The hull is built from a list of measured and predicted phases of these elements, in the same method. Most of those were relaxed by a learned potential and then loosely by DFT, which in a few left the potential's cell as it was.", "In our tests the cohesive energies of 22 transition metals missed by 0.4 eV per atom on average, and a compound carries its elements' errors in proportion.", "The states at the Fermi level are averaged over about 0.1 eV.", "A label such as Sc1 counts that element's sites, in the structure's order.", "The formation energy is relative to hcp Sc (ferromagnetic in r²SCAN, unlike the real metal; the moments lower that metal by about 40 meV per Sc atom), ferromagnetic fcc Ni and black As (not its usual form).", "Our list of phases has no other structure of this formula, so none was compared."], "values": {"formation_energy_eV_per_atom": -0.674, "energy_above_hull_meV_per_atom": 79, "cohesive_energy_eV_per_atom": 4.67, "band_gap_eV": 0.0, "states_at_fermi_level_per_eV_per_atom": 0.57, "unenhanced_sommerfeld_coefficient_mJ_per_K2_per_mol_of_atoms": 1.35, "density_g_per_cm3": 7.3, "volume_Å3_per_atom": 13.83, "magnetic_order": "none", "dimensions_of_bonding": 3, "is_polar": true, "nearest_neighbours_Å": {"Ni–As": 2.28, "Sc–As": 2.72, "Sc–Ni": 2.73}, "neighbours": {"Sc1": "6 As (5 at 2.72 to 2.80 and 1 at 3.15 Å), 8 Ni at 2.77 to 3.06 Å and 2 Sc at 3.27 Å [ScAs₆ octahedron, uneven bonds, angles 74 to 104°]", "Sc2": "11 Ni at 2.73 to 3.38 Å and 6 As at 2.76 to 3.13 Å [ScAs₆ trigonal prism; 1 more As at 3.65 Å]", "Ni1": "3 As (2 at 2.34 and 1 at 2.50 Å), 3 Ni (1 at 2.52 and 2 at 2.79 Å) and 4 Sc (2 at 2.77, 1 at 2.84 and 1 at 2.99 Å)", "Ni2": "4 As (1 at 2.34, 1 at 2.38 and 2 at 2.39 Å), 5 Ni (1 at 2.53, 2 at 2.66 and 2 at 2.87 Å) and 3 Sc (1 at 2.82 and 2 at 3.01 Å) [NiAs₄ tetrahedron, angles 106 to 113°]", "Ni3": "3 As (1 at 2.28 and 2 at 2.32 Å), 4 Ni (1 at 2.52, 1 at 2.53 and 2 at 2.66 Å) and 3 Sc (2 at 2.73 and 1 at 2.83 Å)", "Ni4": "4 As (1 at 2.35, 1 at 2.41 and 2 at 2.73 Å), 5 Ni (1 at 2.61, 2 at 2.79 and 2 at 2.87 Å) and 4 Sc (2 at 3.06, 1 at 3.37 and 1 at 3.38 Å) [NiAs₄ tetrahedron, uneven bonds, angles 92 to 126°; 2 more Ni at 3.26 Å]", "Ni5": "4 As (2 at 2.33, 1 at 2.40 and 1 at 2.48 Å), 1 Ni at 2.61 Å and 5 Sc (2 at 2.77, 1 at 2.91 and 2 at 2.92 Å)", "As1": "6 Ni at 2.33 to 2.73 Å and 4 Sc (1 at 2.72, 2 at 2.76 and 1 at 3.15 Å)", "As2": "7 Ni at 2.28 to 2.39 Å and 3 Sc (2 at 2.93 and 1 at 3.11 Å)", "As3": "5 Ni at 2.34 to 2.48 Å and 5 Sc (2 at 2.78, 2 at 2.80 and 1 at 3.13 Å)"}, "lowest_mixture_of_other_formulas": [{"formula": "ScNi4As2", "space_group": "P4_2/mnm", "share_of_atoms": 0.7, "formation_energy_eV_per_atom": -0.608, "structure_is_from": "the Materials Project"}, {"formula": "ScNiAs", "space_group": "Pnma", "share_of_atoms": 0.3, "formation_energy_eV_per_atom": -1.09, "structure_is_by_analogy": true}], "energy_above_that_mixture_meV_per_atom": 79}, "structure": {"cell": {"a": 3.918, "b": 22.28, "c": 6.336}, "sites": [["Sc", "4a", 0, 0.0178, 0], ["Sc", "4a", 0, 0.3249, 0.0134], ["Ni", "4a", 0, 0.1064, 0.3213], ["Ni", "4a", 0, 0.2064, 0.8565], ["Ni", "4a", 0, 0.2181, 0.2539], ["Ni", "4a", 0, 0.3768, 0.5126], ["Ni", "4a", 0, 0.4464, 0.1817], ["As", "4a", 0, 0.1094, 0.7163], ["As", "4a", 0, 0.2722, 0.5597], ["As", "4a", 0, 0.4505, 0.7902]], "relaxed_in": "r²SCAN", "before_relaxation": {"source": "a calculated one from the Alexandria database", "space_group": "Cmc2_1", "cell": {"a": 3.954, "b": 22.522, "c": 6.373}, "sites": [["Sc", "4a", 0, 0.018, 0], ["Sc", "4a", 0, 0.325, 0.0164], ["Ni", "4a", 0, 0.1056, 0.3234], ["Ni", "4a", 0, 0.2067, 0.8537], ["Ni", "4a", 0, 0.2162, 0.2521], ["Ni", "4a", 0, 0.3767, 0.5141], ["Ni", "4a", 0, 0.4463, 0.1814], ["As", "4a", 0, 0.1094, 0.718], ["As", "4a", 0, 0.2717, 0.5565], ["As", "4a", 0, 0.451, 0.7901]]}}, "notes_on_the_results": {"notes": ["Through its 6 As, Sc1 shares faces with 2 Sc and 3 Ni, edges with 4 Sc and 5 Ni, and corners with 8 Sc (Sc–As–Sc 122 to 135°) and 13 Ni. Through its 6 As, Sc2 shares faces with 2 Ni, edges with 4 Sc and 9 Ni, and corners with 8 Sc (Sc–As–Sc 112 to 135°) and 14 Ni. Through its 3 to 4 As, each Ni shares faces with 0 to 3 Sc, edges with 2 to 4 Sc and 2 to 5 Ni, and corners with 3 to 8 Sc and 9 to 14 Ni (Ni–As–Ni 72 to 163°).", "No lower state came from starting with parallel or opposed spins."]}, "run_times": {"relaxation_and_ground_state": ["The learned potential PET-OMat, first guess at the structure, which DFT may not use (20 atoms): 10 s on 4 vCPUs (AMD EPYC).", "r²SCAN single point, 2 runs (20 atoms): 45 s (120 k-points, light settings) and 67 s (36 k-points, spin-polarised) on 4 vCPUs (Intel Xeon).", "r²SCAN single point, 10 runs (20 atoms): from 23 s (120 k-points, spin-polarised, light settings) to 56 s (360 k-points) on 16 vCPUs (Intel Xeon), summing to 6.4 min.", "r²SCAN relaxation (20 atoms, 144 k-points, 7 steps): 40 s on 16 vCPUs (Intel Xeon).", "r²SCAN single point with band energies (20 atoms, 160 k-points, bands at 186 k-points): 48 s on 16 vCPUs (Intel Xeon).", "Together these used 2.2 vCPU-hours."]}}